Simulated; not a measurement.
{"formula": "Sr3Cu2Sc2O5S2", "space_group": "I4/mmm", "property": "Seebeck coefficient against doping and temperature", "of": {"carriers": "holes"}, "method": {"name": "Boltzmann equation at a constant relaxation time, on r²SCAN's bands with spin–orbit coupling", "program": "The DFT code and BoltzTraP2 26.3.1", "known_error": "In our only tests with gaps over 1 eV in r²SCAN, on three oxides and TiCoSb, whose gaps reach 2.2 eV, it fell short of all 14 measured coefficients, typically by a third. Our checks add no k-points between the lines that a note describes, so a value can occasionally be off by several times what they show, above all where many bands cross near an edge, as in a supercell."}, "notes": ["Each mass is that of one parabolic band with as many holes and the same conductivity or Seebeck coefficient.", "While one sign of carrier conducts, the coefficient depends on how the relaxation time changes with energy, and not on its length. The second set of values has scattering in proportion to the density of states, which in doped crystals missed measurements by more, nearly always falling short, and sometimes had the wrong sign.", "The highest power factor is sought among the dopings of 10¹⁷ to 10²¹ per cm³ that give the coefficient the carriers' own sign, and leave the Fermi level within 0.5 eV of the gap.", "Doping only moves the Fermi level in the static crystal's bands, which is crude at 10²¹ per cm³. Phonon drag and polarons are left out, and whether the crystal can be so doped or so heated isn't calculated.", "The remaining notes are on the crystal's structure and ground state.", "r²SCAN puts Cu's and Ag's filled d levels too high, so such a compound's gap is typically 0.8 to 1.5 eV too narrow, and can close."], "caution": "Some of these results are doubtful; see the notes after them.", "structure": {"cell": {"a": 4.068, "c": 25.936}, "sites": [["Sr", "2a", 0, 0, 0], ["Sr", "4e", 0, 0, 0.1445], ["Cu", "4d", 0, 0.5, 0.25], ["Sc", "4e", 0, 0, 0.4237], ["O", "2b", 0, 0, 0.5], ["O", "8g", 0, 0.5, 0.0864], ["S", "4e", 0, 0, 0.3009]], "relaxed_in": "r²SCAN", "starting_structure": "a measured one from the Crystallography Open Database"}, "values": {"net_doping_per_cm3": [1e+18, 1e+19, 1e+20, 1e+21], "seebeck_coefficient_microvolt_per_K": {"300 K": [625, 427, 234, 60], "600 K": [694, 496, 298, 106], "900 K": [732, 533, 335, 142]}, "seebeck_coefficient_with_scattering_by_density_of_states_microvolt_per_K": {"300 K": [589, 391, 204, 50], "600 K": [668, 470, 274, 84], "900 K": [703, 504, 306, 109]}, "seebeck_coefficient_by_axis_microvolt_per_K": {"a": {"300 K": [625, 427, 234, 60], "600 K": [694, 496, 298, 106], "900 K": [731, 533, 335, 142]}, "c": {"300 K": [null, null, null, 120], "600 K": [932, 734, 536, 353], "900 K": [959, 760, 559, 335]}}, "conductivity_over_relaxation_time_1e18_per_ohm_m_s": {"300 K": [0.015, 0.15, 1.5, 14], "600 K": [0.014, 0.14, 1.4, 13], "900 K": [0.013, 0.13, 1.3, 12]}, "conductivity_over_relaxation_time_by_axis_1e18_per_ohm_m_s": {"a": {"300 K": [0.022, 0.22, 2.2, 21], "600 K": [0.021, 0.21, 2.1, 19], "900 K": [0.019, 0.19, 1.9, 17]}, "c": {"300 K": [null, null, null, 0.019], "600 K": [2.2e-05, 0.00022, 0.0024, 0.047], "900 K": [6.5e-05, 0.00066, 0.0069, 0.11]}}, "fermi_level_below_the_valence_band_top_eV": {"300 K": [-0.13, -0.07, 0.0, 0.13], "600 K": [-0.3, -0.18, -0.06, 0.12], "900 K": [-0.5, -0.32, -0.13, 0.09]}, "conductivity_mass_in_electron_masses": {"300 K": [1.9, 1.9, 1.9, 2.0], "600 K": [2.0, 2.0, 2.0, 2.2], "900 K": [2.2, 2.2, 2.2, 2.4]}, "seebeck_mass_in_electron_masses": {"300 K": [2.8, 2.8, 2.8, 2.1], "600 K": [2.4, 2.4, 2.3, 1.9], "900 K": [2.1, 2.1, 2.1, 1.9]}, "highest_power_factor_over_relaxation_time_1e10_W_per_m_K2_s": {"300 K": 9.7, "600 K": 18, "900 K": 25}, "doping_at_that_power_factor_per_cm3": {"300 K": 3e+20, "600 K": 4e+20, "900 K": 7e+20}, "seebeck_coefficient_at_that_power_factor_microvolt_per_K": {"300 K": 155, "600 K": 174, "900 K": 176}, "gap_of_these_bands_eV": 2.24}, "ground_state": {"method": "r²SCAN", "program": "dft", "energy_above_hull_meV_per_atom": 46, "magnetic_order": "none"}, "notes_on_the_results": {"notes": ["The bands have a gap of 2.24 eV, against a gap of 2.26 eV without spin–orbit coupling.", "The sums count the calculated bands' states within 1.2 eV of the band edges, with BoltzTraP2's limit on the Fermi function's argument (fd._FD_XMAX) set to 60. For the second set, our script finds the mean squared velocity at each energy in bins of 0.005 meV, on up to eight randomly shifted k-meshes.", "BoltzTraP2 interpolated the bands from 159 k-points that symmetry leaves distinct, and misses further points near the edges by about 1 meV. The crystal's lattice planes lie up to 13.0 Å apart, so each k-point near a band edge was put on a line of 12 across the zone, at right angles to those planes. As a check, the sums were repeated with lines of half as many, and with a Fourier series that is smoother from one line to the next, each time with other random shifts. That changes the given tables of Seebeck coefficients and conductivities by 5% or less, with a coefficient's size taken as at least 86 μV/K and at most 500. Any that it changes by over 5%, or doesn't give, is null, as is an axis's coefficient wherever its conductivity is. So is any mass or power factor that rests on one, or itself changes by over 10%, or whose best doping isn't settled.", "The values without an axis are for grains of all orientations side by side. It can conduct under 5% as well along c as it does at best, so the coefficient there is of little use."]}, "run_times": {"this_property": ["r²SCAN+SOC single point with band energies, 3 runs (14 atoms, 49 k-points): from 10 s (bands at 7 k-points) to 26 s (bands at 55 k-points) on 16 vCPUs (AMD EPYC), summing to 57 s.", "r²SCAN+SOC single point with band energies (14 atoms, 49 k-points, bands at 97 k-points): 2.6 min on 4 vCPUs (Intel Xeon).", "BoltzTraP2, band interpolation and Boltzmann transport, 3 runs (14 atoms, 12 bands): from 15 s to 26 s (both of those: 159 irreducible k-points) on 4 vCPUs (AMD EPYC), summing to 61 s.", "Together these used 30 vCPU-minutes."]}}